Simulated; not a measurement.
{"formula": "ZnMnCr4S8", "space_group": "F-43m", "property": "phonon spectrum", "method": {"name": "harmonic phonons by finite displacements in r²SCAN", "program": "The DFT code for the forces and phonopy 4.13 for the interpolation, with our own scripts for the force constants and sums", "known_error": "In our tests of r²SCAN on magnetic insulators, mostly with a U, the highest optical frequency at Γ, without any longitudinal shift, was typically 1% from the measured one and at worst 35% (17 crystals), and the entropy, which lacks the spins' part, up to 22% too low (4)."}, "notes": ["The force constants are from frozen waves at 3 distinct wavevectors, on a superlattice that is at least 14 Å across.", "The LO–TO splitting is from Born charges and ε∞ found by perturbation theory with PBEsol+U, on the crystal as relaxed in PBEsol+U, with a U of 2.8 eV on Cr and 3.9 eV on Mn, so the longitudinal modes and the highest frequency are less sure than the rest.", "The sums over the modes are given whether or not the crystal survives to each temperature, and leave out anharmonicity, thermal expansion and the spins' part.", "The forces are those of its calculated ferrimagnetic order at 0 K.", "An instability between the calculated wavevectors could be missed, as could a weak one to a uniform strain.", "The Debye temperature is that of a Debye spectrum with the same mean frequency, and can lie far from the usual one, which rests on the sound waves.", "The dispersion's lines are in the reciprocal axes of the conventional cell, and run from Γ up to the wave that doubles the primitive cell. A point with * is interpolated, which is least sure for the lowest branches, and can make a real mode imaginary. At ζ = 0 the longitudinal modes have their shift for that direction.", "The remaining notes are on the crystal's structure and ground state.", "r²SCAN can choose the wrong magnetic order, or give one to a crystal that really has none."], "caution": "The crystal's structure or ground state is in some doubt; see the notes after the results.", "values": {"has_imaginary_modes": false, "highest_frequency_cm-1": 392, "optical_frequencies_at_gamma_cm-1": [129, 129, 129, 136, 136, 136, 141, 141, 141, 208, 208, 240, 240, 240, 254, 254, 257, 257, 257, 288, 288, 288, 299, 299, 299, 302, 302, 304, 317, 317, 317, 345, 345, 345, 369, 369, 369, 370, 385], "frequencies_at_zone_boundary_cm-1": {"L": [73, 73, 99, 99, 125, 130, 134, 134, 148, 173, 177, 177, 187, 187, 187, 233, 233, 254, 254, 255, 272, 279, 279, 285, 285, 286, 300, 300, 301, 301, 316, 316, 323, 328, 340, 340, 355, 360, 360, 366, 385, 392], "X": [94, 94, 105, 105, 130, 132, 132, 148, 169, 171, 175, 176, 176, 176, 200, 200, 235, 236, 255, 255, 280, 280, 284, 285, 286, 286, 296, 298, 307, 307, 318, 318, 337, 337, 337, 339, 356, 358, 362, 362, 366, 383]}, "dispersion_cm-1": {"(ζ, 0, 0)": {"ζ = 0": [0, 0, 0, 129, 129, 130, 136, 136, 136, 141, 141, 142, 208, 208, 240, 240, 240, 254, 254, 257, 257, 259, 288, 288, 289, 299, 299, 299, 302, 302, 304, 317, 317, 334, 345, 345, 346, 369, 369, 370, 383, 385], "ζ = 1/2*": [58, 58, 96, 119, 119, 128, 135, 135, 145, 147, 154, 154, 195, 206, 225, 225, 242, 248, 255, 264, 264, 264, 269, 293, 293, 297, 298, 299, 299, 299, 315, 318, 318, 337, 342, 342, 353, 363, 366, 366, 378, 385], "ζ = 1": [94, 94, 105, 105, 130, 132, 132, 148, 169, 171, 175, 176, 176, 176, 200, 200, 235, 236, 255, 255, 280, 280, 284, 285, 286, 286, 296, 298, 307, 307, 318, 318, 337, 337, 337, 339, 356, 358, 362, 362, 366, 383]}, "(ζ, ζ, 0)": {"ζ = 0": [0, 0, 0, 129, 129, 130, 136, 136, 136, 141, 141, 142, 208, 208, 240, 240, 240, 254, 254, 257, 257, 259, 288, 288, 289, 299, 299, 299, 302, 302, 304, 317, 317, 334, 345, 345, 346, 369, 369, 370, 383, 385], "ζ = 1/2*": [69, 82, 104, 115, 124, 129, 136, 141, 141, 149, 156, 178, 184, 204, 219, 224, 224, 249, 255, 255, 262, 278, 281, 283, 290, 294, 298, 300, 302, 303, 315, 318, 321, 334, 339, 344, 356, 358, 359, 368, 382, 385], "ζ = 1": [94, 94, 105, 105, 130, 132, 132, 148, 169, 171, 175, 176, 176, 176, 200, 200, 235, 236, 255, 255, 280, 280, 284, 285, 286, 286, 296, 298, 307, 307, 318, 318, 337, 337, 337, 339, 356, 358, 362, 362, 366, 383]}, "(ζ, ζ, ζ)": {"ζ = 0": [0, 0, 0, 129, 129, 130, 136, 136, 136, 141, 141, 142, 208, 208, 240, 240, 240, 254, 254, 257, 257, 259, 288, 288, 289, 299, 299, 299, 302, 302, 304, 317, 317, 334, 345, 345, 346, 369, 369, 370, 383, 385], "ζ = 1/4*": [44, 44, 91, 118, 118, 130, 134, 134, 134, 148, 155, 155, 202, 202, 235, 235, 236, 247, 253, 253, 267, 267, 278, 291, 291, 293, 297, 297, 302, 302, 311, 316, 316, 335, 343, 343, 353, 365, 365, 366, 384, 388], "ζ = 1/2": [73, 73, 99, 99, 125, 130, 134, 134, 148, 173, 177, 177, 187, 187, 187, 233, 233, 254, 254, 255, 272, 279, 279, 285, 285, 286, 300, 300, 301, 301, 316, 316, 323, 328, 340, 340, 355, 360, 360, 366, 385, 392]}}, "density_of_states": {"bin_width_cm-1": 20, "percent_of_modes": [0, 0, 1, 2, 3, 5, 9, 5, 5, 4, 4, 4, 7, 6, 13, 11, 6, 7, 6, 4]}, "mean_frequency_cm-1": 248, "mean_frequency_by_element_cm-1": {"Zn": 146, "Mn": 180, "Cr": 238, "S": 274}, "debye_temperature_of_the_mean_frequency_K": 475, "widest_gap_cm-1": 0, "zero_point_energy_meV_per_atom": 46.1, "vibrational_free_energy_meV_per_atom": {"50 K": 46, "100 K": 44, "200 K": 33, "298 K": 12, "600 K": -92, "1000 K": -288}, "vibrational_entropy_J_per_K_mol_atoms": {"50 K": 1.3, "100 K": 5.7, "200 K": 16.0, "298 K": 24.3, "600 K": 40.5, "1000 K": 53.0}, "isochoric_heat_capacity_J_per_K_mol_atoms": {"50 K": 3.2, "100 K": 10.4, "200 K": 19.0, "298 K": 21.9, "600 K": 24.1, "1000 K": 24.6}, "isochoric_specific_heat_at_298_K_J_per_g_K": 0.525, "mean_on_site_force_constant_N_per_m": {"Zn": 97, "Mn": 126, "Cr": 197, "S": 154}, "rms_displacement_along_one_axis_at_298_K_Å": {"Zn": 0.09, "Mn": 0.086, "Cr": 0.074, "S": 0.079}, "rms_displacement_along_one_axis_at_0_K_Å": {"Zn": 0.045, "Mn": 0.045, "Cr": 0.041, "S": 0.048}}, "structure": {"cell": {"a": 10.045}, "sites": [["Zn", "4a", 0, 0, 0], ["Mn", "4c", 0.25, 0.25, 0.25], ["Cr", "16e", 0.6246, 0.6246, 0.6246], ["S", "16e", 0.3861, 0.3861, 0.3861], ["S", "16e", 0.8651, 0.8651, 0.8651]], "relaxed_in": "r²SCAN", "starting_structure": "a calculated one from the Materials Project"}, "ground_state": {"method": "r²SCAN", "program": "dft", "energy_above_hull_meV_per_atom": 1, "magnetic_order": "ferrimagnetic"}, "notes_on_the_results": {"notes": ["The optical frequencies at Γ are without the shift of the longitudinal modes, which takes none above the highest.", "The zone's boundary is listed only where a wave doubles the cell. The softest mode there has 44% of its kinetic energy on S and 39% on Cr, and moves the atoms mostly across the wavevector.", "The spectrum has no gap wider than 6 cm⁻¹.", "The remaining notes are on the crystal's structure and ground state.", "Without a U, the gap in r²SCAN of a compound with moments on an open d shell can be several times too narrow."]}, "run_times": {"this_property": ["r²SCAN single point (14 atoms, 6×6×6 k-mesh, spin-polarised): 36 s on 4 vCPUs (AMD EPYC).", "r²SCAN single point, 24 runs (spin-polarised): from 31 s (14 atoms, 6×6×6 k-mesh) to 2.1 min (28 atoms, 108 k-points) on 16 vCPUs (AMD EPYC), summing to 34 min.", "PBEsol+U single point, 2 runs (14 atoms, spin-polarised): 12 s (4×4×4 k-mesh) and 16 s (6×6×6 k-mesh) on 4 vCPUs (AMD EPYC).", "PBEsol+U relaxation (14 atoms, 4×4×4 k-mesh, spin-polarised, 5 steps): 16 s on 4 vCPUs (AMD EPYC).", "PBEsol+U single point with band energies, 2 runs (14 atoms, 6×6×6 k-mesh, spin-polarised): 18 s (bands at 6 k-points) and 30 s (bands at 33 k-points) on 4 vCPUs (AMD EPYC).", "PBEsol+U DFPT permittivity and Born charges with their ground state (14 atoms, 5×5×5 k-mesh, further k-points of its own for the field's response, spin-polarised): 36 s on 16 vCPUs (AMD EPYC).", "phonopy, phonon spectrum and thermal properties from given force constants (14 atoms): 3 s on 4 vCPUs (AMD EPYC).", "phonopy, phonon density of states from given force constants (14 atoms): 3 s on 4 vCPUs (AMD EPYC).", "phonopy, phonon dispersion from given force constants (14 atoms): 2 s on 4 vCPUs (AMD EPYC).", "Together these used 9.5 vCPU-hours."]}}